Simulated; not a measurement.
{"formula": "HgIn8", "space_group": "I4/mmm", "property": "relaxed structure and formation energy", "method": {"name": "r²SCAN", "program": "dft", "known_error": "On alloys and other crystals with few anions or none in our tests, it missed measured formation enthalpies by 0.05 eV per atom and volumes by 1.5% on average. Its competing phases and elements may have used any of our builds. Put on one zero, their energies agreed within 0.13 meV per atom in nine of ten, but about one magnetic run in fifty ended in another state."}, "notes": ["A learned potential took the relaxation's first steps, and DFT finished it. No distortion of lower symmetry was looked for, except any that an order of spins or orbitals brings, so the crystal may be unstable against one.", "The hull is built from a list of measured and predicted phases of these elements, in the same method. Most of those were relaxed by a learned potential and then loosely by DFT, which in a few left the potential's cell as it was.", "The states at the Fermi level are averaged over about 0.1 eV.", "A label such as In1 counts that element's sites, in the structure's order."], "structure": {"cell": {"a": 9.761, "c": 4.89}, "sites": [["Hg", "2a", 0, 0, 0], ["In", "8h", 0.3348, 0.3348, 0], ["In", "8i", 0.3308, 0, 0]], "relaxed_in": "r²SCAN", "before_relaxation": {"source": "a calculated one from the Alexandria database", "space_group": "I4/mmm", "cell": {"a": 10.291, "c": 4.557}, "sites": [["Hg", "2a", 0, 0, 0], ["In", "8h", 0.3352, 0.3352, 0], ["In", "8i", 0.3324, 0, 0]]}}, "values": {"formation_energy_eV_per_atom": 0.004, "energy_above_hull_meV_per_atom": 24, "cohesive_energy_eV_per_atom": 2.18, "band_gap_eV": 0.0, "states_at_fermi_level_per_eV_per_atom": 0.43, "unenhanced_sommerfeld_coefficient_mJ_per_K2_per_mol_of_atoms": 1.01, "density_g_per_cm3": 7.98, "volume_Å3_per_atom": 25.88, "magnetic_order": "none", "formation_energy_with_spin_orbit_eV_per_atom": 0.001, "band_gap_with_spin_orbit_eV": 0.0, "states_at_fermi_level_with_spin_orbit_per_eV_per_atom": 0.42, "dimensions_of_bonding": 3, "is_polar": false, "nearest_neighbours_Å": {"Hg–In": 3.23, "In–In": 3.23}, "neighbours": {"Hg": "12 In (4 at 3.23 and 8 at 3.34 Å) [cuboctahedron]", "In1": "10 In at 3.23 to 3.38 Å and 2 Hg at 3.34 Å [cuboctahedron]", "In2": "1 Hg at 3.23 Å and 11 In at 3.27 to 3.38 Å [cuboctahedron]"}, "lowest_mixture_of_other_formulas": [{"formula": "In", "space_group": "Cmce", "share_of_atoms": 0.778, "formation_energy_eV_per_atom": -0.019, "lies_below_the_elements_reference": true, "structure_is_by_analogy": true}, {"formula": "HgIn", "space_group": "R-3m", "share_of_atoms": 0.222, "formation_energy_eV_per_atom": -0.021, "structure_is_from": "the Materials Project"}], "energy_above_that_mixture_meV_per_atom": 24}, "notes_on_the_results": {"notes": ["The values with spin–orbit coupling rest on a further run, with no atom moved. All the others leave it out. The coupling's change in the states at the Fermi level is only rough, above all near a band's edge, since its tetrahedra aren't corrected for the bands' curvature.", "The formation energy is relative to solid Hg and tetragonal In.", "Another structure of this formula, one from Alexandria in space group I4/mmm too, with much the same sites, lies 7 meV per atom above the crystal.", "No moments survive from a start with parallel spins."]}, "run_times": {"relaxation_and_ground_state": ["The learned potential PET-MAD, first guess at the structure, which DFT may not use (9 atoms): 8 s on 4 vCPUs (Intel Xeon).", "r²SCAN single point, 3 runs (9 atoms): from 8 s (160 k-points, light settings) to 15 s (45 k-points, spin-polarised) on 4 vCPUs (Intel Xeon), summing to 33 s.", "r²SCAN relaxation (9 atoms, 160 k-points, 8 steps): 28 s on 4 vCPUs (Intel Xeon).", "r²SCAN relaxation (9 atoms, 360 k-points, 7 steps): 21 s on 16 vCPUs (Intel Xeon).", "r²SCAN single point with band energies (9 atoms, 180 k-points, bands at 129 k-points): 11 s on 16 vCPUs (Intel Xeon).", "r²SCAN single point with density of states (9 atoms, 81 k-points, 648-point k-mesh for the density of states): 13 s on 4 vCPUs (Intel Xeon).", "r²SCAN+SOC single point with density of states (9 atoms, 81 k-points, 648-point k-mesh for the density of states): 14 s on 16 vCPUs (Intel Xeon).", "Together these used 18 vCPU-minutes."]}}